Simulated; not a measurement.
{"formula": "Tb3ONSe2", "space_group": "C2/m", "property": "point defect", "of": {"defect": "Zr on Tb's site", "site": ["Tb", "4i", 0.3926, 0, 0.0555]}, "method": {"name": "HSE06 supercell at one k-point, with the atoms held where r²SCAN left them after a search in PBEsol, and corrected for its size", "program": "VASP 6.6.1, with our DFT code for the band gap and the permittivities, and pydefect 0.10.1 for the correction"}, "notes": ["Charges from +1 to −1 were calculated, in a supercell of 56 atoms whose images lie 9.7 Å apart. There, at one mean-value k-point, away from Γ, VASP relaxed twelve defect structures with PBEsol, and then, with r²SCAN, the best at each charge that the defect held. A relaxation stops, often at its first step in the second functional, once it is predicted to gain under 4 meV more in the first or 8 meV in the second, and that gain is counted. One that runs out of steps may have up to 50 meV left. The size correction (after Kumagai and Oba) uses a static permittivity of 13.0 to 16.6 by axis. Of three sites it is on the one that is lowest at a charge of +1, by 0.26 and 0.37 eV in PBEsol. Its other charges were started only there, and on another site its levels may differ.", "Only the nearest neighbours are listed, so longer bonds may be left out.", "The remaining notes are on the crystal's structure and ground state.", "Tb is calculated as trivalent, with its 4f electrons held in the core, so their moment and levels are left out. Its PAW file is pslibrary's, regenerated with an added f projector that was set by agreement with VASP.", "Tb's filled 4f level can really lie above the anions' bands, and narrow the gap greatly.", "The gap in r²SCAN is usually too narrow, unless a real 4f level lies inside it."], "caution": "Some of these results are doubtful; see the notes after them.", "values": {"host_band_gap_eV": 2.94, "stable_charges": [1, 0], "further_charges_may_be_stable": true, "transition_levels": [{"charges": "+1/0", "above_valence_band_eV": 2.88, "below_conduction_band_eV": 0.06, "kind": "shallow donor"}]}, "structure": {"cell": {"a": 15.548, "b": 3.914, "c": 9.753, "beta": 98.17}, "sites": [["Tb", "4i", 0.0476, 0, 0.2586], ["Tb", "4i", 0.1943, 0, 0.675], ["Tb", "4i", 0.3926, 0, 0.0555], ["O", "4i", 0.4627, 0, 0.8623], ["N", "4i", 0.0952, 0, 0.811], ["Se", "4i", 0.2141, 0, 0.1497], ["Se", "4i", 0.3702, 0, 0.5289]], "relaxed_in": "r²SCAN", "starting_structure": "a calculated one from the Materials Project"}, "ground_state": {"method": "r²SCAN", "program": "our DFT code", "energy_above_hull_meV_per_atom": 2, "magnetic_order_without_4f_moments": "none"}, "notes_on_the_results": {"notes": ["VASP then ran HSE06 on two of the defect's structures and on the perfect cell, with the atoms held. Those are the states that were stable in r²SCAN or might become so, with any other spin that lay lowest in PBEsol but that neither of the two could hold, and the hybrid hasn't tested any other charge. The valence-band top is the perfect cell's highest level, moved by r²SCAN's step from its k-point to the true top, and the gap of 2.9 eV is HSE06's by our DFT code. The 4f electrons of Tb are held in the core, so any band edge, level or trapping that they would bring is left out.", "As the Fermi level rises through the gap, the defect's charge goes from +1 to 0. (+1/0) is shallow: no deeper state of its electron was found, and a hydrogen-like model with a calculated band mass of 0.97 free-electron masses binds it by roughly 0.059 eV. No negative state was found to be stable in the gap (but no starting structure put a second electron into the first one's distortion).", "Counting from the valence-band top, the study from r²SCAN's energies, in the same gap, has (+1/0) at 2.81 eV. That study's energy at a charge of 0 isn't plain r²SCAN's, whose self-interaction tends to spread a carrier. The trapped electron's energy is taken from its orbital, as calculated in the same structure without that carrier. Not all of that study's levels are settled.", "At a charge of +1, it has 2 N at 2.12 Å, 2 O at 2.13 to 2.16 Å and 3 Se at 3.08 to 3.19 Å, where Tb had 2 O at 2.28 to 2.31 Å, 2 N at 2.34 Å and 3 Se at 3.05 to 3.10 Å.", "At a charge of 0, HSE06 leaves a force of 1.1 eV/Å, net of any in the perfect cell, on an atom of a localised state that misses being stable by 0.13 eV, so that state might gain up to some tenths of an eV by relaxing.", "Where Zr has a partly filled d or f shell, its levels are less sure, since its structures and spins come from semilocal functionals, and a hybrid too can misplace such a shell. At a charge of −1 the extra electrons spread widely from each of the search's usual starting structures that settled in PBEsol, whose conduction band lies too low. So four distorted starting structures were relaxed again at a k-point where that band lies 0.32 eV higher. None gave a settled structure with those electrons localised in the gap. A DX centre isn't ruled out.", "A shallow level's depth isn't the hybrid's own, since the model takes its mass and permittivity from the study in r²SCAN. HSE06 often makes so wide a gap too narrow, by a few tenths of an eV or, in the widest, by over 2 eV, so levels may lie further from one edge or both than is given, and one just inside the true gap may be missed."], "on_the_method": {"known_error": "Twenty donors' levels were 0.13 eV from measured ones on average, but the eight deeper than 0.1 eV were 0.3 off and the worst 1.2."}}, "run_times": {"this_property": ["Our DFT code, r²SCAN single point (14 atoms, 36 k-points): 11 s on 4 vCPUs (AMD EPYC).", "Our DFT code, HSE06 single point with band energies (14 atoms, 36 k-points, bands at 2 k-points): 2.6 min on 16 vCPUs (AMD EPYC).", "Our DFT code, r²SCAN single point with band energies (14 atoms, 81 k-points, bands at 4 k-points): 24 s on 4 vCPUs (AMD EPYC).", "Our DFT code, r²SCAN DFPT Γ-point phonons, permittivity and Born charges with their ground state (14 atoms, 60 k-points, 768-point k-mesh for the field's response in a reduced basis): 24 min on 16 vCPUs (AMD EPYC).", "pydefect, finite-size charge corrections, 15 runs: 2 to 4 s each on 4 vCPUs, summing to 36 s.", "Its runs, timed or not, include those on the perfect crystal, and the semilocal search for the defect's structures."]}}